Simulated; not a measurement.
{"material": "amorphous SiO₂/largely crystalline HfO₂ with an oxide layer of 75% Zr and 25% Dy", "family": "dipole layers between amorphous silica and largely crystalline hafnia", "design": {"dopant": "Dy", "codopant": "Zr", "share": 75}, "added_cations_1e14_per_cm2": {"Dy": 1.81, "Zr": 5.44}, "method": "Learned potentials made this structure. NEP89 quenched the two films, and PET-MAD relaxed them, and then, with every mass set to 25 u, melted the middle of the stack at 5000 K, held it at 3200 K for 4.5 ps, cooled it to 1400 K in 9 ps and then to 100 K, and relaxed it. r²SCAN in our DFT code at 500 eV (PAW, Γ point, dipole correction) then relaxed it for up to 12 steps, towards 0.12 eV/Å. Atoms tagged 0 stayed where the potentials put them, and those tagged 2 moved as one body. The undoped stacks' and crystalline oxides' values were calculated beforehand in our DFT code, with the same PAW files. A threshold shift is the vacuum step of a blank, which is the same stack with a layer of HfO₂, less this stack's. The learned potential is poor for open 4f shells, so it melted Y in place of Dy, and only the DFT relaxation tells the two apart. There Dy is trivalent, with its 4f electrons held in the core, so their levels are left out of the gap.", "check_against_measurements": "This method missed its check: for six elements, differences between mean shifts were 0.32 V off, where 0.25 was allowed and predicting no change gives 0.44. That supports a large change's direction, and not its size. The other quantities are unchecked. Measured with Dy alone, in other stacks: about −0.25 V from a 1 nm cap, of which an unknown share reached the interface (Van Elshocht et al., Journal of Vacuum Science and Technology B 27, 209, 2009). No measured shift was compared for Zr.", "limits": "There is no silicon channel, gate metal or fixed charge, and the layer was put at the interface by hand. The potentials have no explicit long-range electrostatics. PET-MAD's energies favour large dipoles more than r²SCAN's do, so it probably exaggerates differences between layers. The slab's free faces can set its gap. The melt's height is fixed by an assumed volume for each oxide, which the added thickness mostly repeats.", "note": "This is one small glass. Its step scatters from glass to glass by 0.6 to 1.2 V, depending on the layer, so only the mean of many is a prediction. A state's shares are as our DFT code divides it among the atoms, and another division would give other shares.", "caution": "Some of these results are doubtful; see the notes after them.", "zero_of_the_shifts": "The blank only adds HfO₂ to HfO₂, which should shift nothing, yet its vacuum step lies 0.26 ± 0.05 V from that of the stack with no layer, for an unknown cause. So the zero of these shifts is unsure by about that much, and those from the blank were mostly more negative than the measured ones. This layer's mean shift is negative from the blank and positive from the stack with no layer, so the calculation doesn't show which way it moves a threshold.", "threshold_shift_of_all_cells_V": {"mean": -0.199, "standard_error": 0.063, "cells": 128, "mean_from_the_stack_with_no_layer": 0.065}, "r2SCAN": {"vacuum_step_hafnia_less_silica_eV": -0.793, "slab_gap_eV": 4.126, "highest_filled_state_shares": {"Si": 0.0, "O": 0.94, "Hf": 0.06, "Zr": 0.01, "Dy": 0.0}, "lowest_empty_state_shares": {"Si": 0.01, "O": 0.36, "Hf": 0.27, "Zr": 0.36, "Dy": 0.0}, "threshold_shift_V": 0.172, "largest_force_left_eV_per_angstrom": 0.104, "dopants": {"Dy": {"effective_coordination_number": 4.16, "oxygen_bond_angstrom": 2.184, "share_of_its_oxygens_on_Si": 0.5, "share_of_its_oxygens_on_Hf": 0.4}, "Zr": {"effective_coordination_number": 5.38, "oxygen_bond_angstrom": 2.089, "share_of_its_oxygens_on_Si": 0.41, "share_of_its_oxygens_on_Hf": 0.56}}, "Si_O_Si_bridges": 41, "oxygens_on_one_Si": 14, "O_O_bonds": 0}, "structure_from_the_learned_potentials": {"cell_angstrom": [10.5, 10.5, 30.0], "elements": "Si O O Si Si O O O O Si O O O Si O Si O Si O O O O Si O Si Si Si Si O O Si O O O Si Si Si Si O O O O Si O O O Si O O O O O O O O Si O O O O O O O O O Si O Si O Si O Si O O O Hf O O Hf O Hf Hf Hf O O Hf Hf O Hf O O O Hf O Hf O O O O O Hf Hf O O Hf O Hf O O O O O O Hf Hf O O Hf O O O O O Hf O Hf O O O Hf O Hf O O O Hf Hf O O Hf O O O O O O O O O O O Zr Zr O O O O Dy O Zr Dy Zr O Zr O O Zr", "tags": "01111010111010101101110001110011001101001000010100111111110111100010000121221121212121122221121111212221221111211112212212112222221221121211212111111111111111111111111", "positions_angstrom": [[6.169, 8.598, 8.858], [0.626, 0.299, 11.753], [9.785, 3.155, 10.084], [9.786, 10.094, 11.267], [7.49, 5.907, 12.072], [3.147, 6.063, 7.099], [1.522, 3.14, 11.599], [7.966, 6.501, 6.355], [5.453, 8.241, 10.285], [7.658, 10.217, 13.29], [0.994, 4.465, 14.575], [3.481, 0.656, 8.518], [8.167, 5.917, 13.572], [1.668, 5.991, 7.789], [7.396, 10.215, 14.9], [1.436, 3.488, 6.49], [1.348, 9.749, 14.016], [1.522, 0.527, 13.095], [7.749, 8.847, 9.049], [3.262, 4.189, 16.024], [5.042, 0.984, 10.62], [1.585, 7.45, 11.831], [9.06, 3.06, 6.835], [9.16, 4.525, 7.48], [2.323, 1.757, 8.706], [0.094, 3.823, 11.289], [2.976, 3.627, 11.049], [1.718, 6.258, 10.829], [2.502, 4.258, 5.476], [5.231, 5.897, 5.699], [8.779, 7.802, 9.791], [7.364, 4.316, 11.781], [0.892, 1.212, 9.228], [1.892, 6.64, 9.268], [5.574, 8.126, 11.899], [0.102, 3.163, 14.166], [6.396, 6.218, 6.842], [3.944, 7.761, 14.281], [6.425, 4.864, 7.78], [9.197, 1.808, 7.869], [8.245, 6.886, 11.024], [5.918, 7.503, 7.698], [6.14, 3.351, 7.203], [2.119, 2.193, 7.154], [5.834, 2.175, 8.272], [3.01, 2.959, 9.569], [3.899, 4.96, 6.126], [4.198, 8.246, 12.747], [10.445, 3.09, 5.895], [4.702, 3.563, 6.454], [4.307, 9.023, 15.309], [3.006, 0.736, 12.473], [0.316, 5.377, 11.006], [9.826, 3.526, 12.712], [2.98, 5.231, 11.09], [4.427, 1.418, 12.088], [4.163, 3.032, 11.951], [9.052, 0.652, 10.28], [7.493, 2.953, 6.32], [1.16, 5.607, 17.041], [6.038, 6.601, 12.211], [9.961, 8.722, 10.414], [0.915, 7.877, 18.46], [9.209, 6.753, 8.686], [0.376, 6.528, 6.868], [5.028, 0.92, 8.937], [6.574, 9.276, 12.501], [9.854, 1.72, 9.351], [5.696, 10.062, 8.437], [9.309, 6.097, 7.238], [1.32, 4.409, 7.849], [1.688, 4.377, 16.086], [7.395, 10.101, 22.706], [6.653, 7.246, 18.544], [2.141, 2.365, 24.471], [5.645, 3.736, 22.996], [0.019, 3.89, 18.944], [3.421, 7.003, 17.069], [3.897, 6.32, 24.099], [3.592, 0.943, 19.109], [2.145, 3.735, 22.998], [7.8, 0.232, 17.139], [9.144, 8.987, 22.999], [8.915, 9.236, 17.856], [5.648, 5.175, 24.522], [7.265, 2.252, 20.324], [3.524, 7.39, 20.408], [7.393, 7.575, 22.514], [0.397, 6.322, 24.099], [0.392, 7.574, 22.514], [9.145, 7.616, 24.472], [5.845, 8.782, 20.797], [0.403, 9.288, 19.778], [5.647, 10.425, 24.522], [5.022, 3.364, 16.492], [2.401, 7.334, 14.549], [1.931, 6.205, 20.365], [7.233, 0.606, 19.082], [2.142, 7.615, 24.474], [9.294, 6.647, 19.002], [2.144, 8.986, 23.0], [7.397, 6.321, 24.098], [3.89, 7.574, 22.515], [7.853, 1.266, 12.82], [0.395, 1.072, 24.096], [0.395, 10.099, 22.708], [0.395, 2.498, 20.392], [4.727, 3.335, 18.49], [0.618, 0.786, 19.441], [4.138, 8.579, 18.88], [0.391, 2.323, 22.512], [5.507, 1.15, 20.772], [0.903, 3.048, 16.656], [0.631, 5.869, 19.004], [7.609, 7.593, 20.315], [9.145, 10.425, 24.522], [3.888, 2.323, 22.513], [6.161, 5.073, 19.084], [0.397, 4.851, 22.709], [2.146, 10.424, 24.523], [2.203, 3.261, 20.766], [5.642, 2.366, 24.468], [2.046, 8.975, 20.834], [5.277, 10.197, 19.351], [2.148, 5.173, 24.524], [3.895, 1.072, 24.097], [9.142, 2.366, 24.468], [3.895, 4.85, 22.709], [5.643, 7.616, 24.47], [9.145, 3.737, 22.996], [8.513, 5.327, 16.518], [7.396, 1.073, 24.095], [3.894, 10.099, 22.709], [7.607, 3.461, 18.65], [9.179, 3.076, 14.974], [5.644, 8.987, 22.998], [4.076, 2.525, 20.279], [7.39, 2.326, 22.512], [5.788, 3.636, 20.799], [8.886, 7.382, 17.096], [9.146, 5.175, 24.522], [9.222, 8.878, 20.798], [7.396, 4.852, 22.706], [4.573, 5.882, 19.858], [3.836, 1.591, 16.068], [9.085, 9.552, 12.694], [9.205, 1.561, 17.268], [6.391, 1.736, 16.369], [5.811, 5.253, 16.995], [7.192, 7.646, 16.05], [7.411, 5.724, 20.468], [7.691, 3.142, 13.385], [9.227, 3.504, 17.275], [6.332, 3.853, 14.713], [0.969, 1.822, 13.962], [1.807, 9.831, 16.96], [5.046, 6.702, 14.837], [2.113, 1.258, 17.405], [9.066, 2.98, 20.928], [5.221, 0.391, 15.32], [0.442, 7.911, 13.541], [5.194, 7.763, 17.104], [5.323, 1.18, 13.423], [1.783, 7.957, 16.533], [10.324, 7.663, 15.721], [5.795, 9.836, 17.311], [6.878, 5.817, 15.208]]}, "structure_after_r2SCAN": {"cell_angstrom": [10.5, 10.5, 30.0], "elements": "Si O O Si Si O O O O Si O O O Si O Si O Si O O O O Si O Si Si Si Si O O Si O O O Si Si Si Si O O O O Si O O O Si O O O O O O O O Si O O O O O O O O O Si O Si O Si O Si O O O Hf O O Hf O Hf Hf Hf O O Hf Hf O Hf O O O Hf O Hf O O O O O Hf Hf O O Hf O Hf O O O O O O Hf Hf O O Hf O O O O O Hf O Hf O O O Hf O Hf O O O Hf Hf O O Hf O O O O O O O O O O O Zr Zr O O O O Dy O Zr Dy Zr O Zr O O Zr", "tags": "01111010111010101101110001110011001101001000010100111111110111100010000121221121212121122221121111212221221111211112212212112222221221121211212111111111111111111111111", "positions_angstrom": [[6.169, 8.598, 8.858], [0.622, 0.361, 11.724], [9.816, 3.168, 10.053], [9.812, 10.119, 11.226], [7.594, 5.935, 12.024], [3.147, 6.063, 7.099], [1.567, 3.141, 11.568], [7.966, 6.501, 6.355], [5.472, 8.188, 10.268], [7.679, 10.277, 13.205], [1.067, 4.543, 14.408], [3.481, 0.656, 8.518], [8.309, 5.872, 13.498], [1.668, 5.991, 7.789], [7.451, 10.272, 14.812], [1.436, 3.488, 6.49], [1.349, 9.752, 13.954], [1.532, 0.548, 13.06], [7.749, 8.847, 9.049], [3.349, 4.271, 15.872], [5.055, 0.973, 10.603], [1.625, 7.472, 11.802], [9.06, 3.06, 6.835], [9.16, 4.525, 7.48], [2.323, 1.757, 8.706], [0.145, 3.823, 11.251], [3.02, 3.634, 11.028], [1.754, 6.26, 10.827], [2.502, 4.258, 5.476], [5.231, 5.897, 5.699], [8.822, 7.843, 9.763], [7.433, 4.362, 11.673], [0.892, 1.212, 9.228], [1.892, 6.64, 9.268], [5.628, 8.141, 11.878], [0.17, 3.204, 14.12], [6.396, 6.218, 6.842], [3.961, 7.787, 14.214], [6.425, 4.864, 7.78], [9.197, 1.808, 7.869], [8.332, 6.961, 11.028], [5.918, 7.503, 7.698], [6.14, 3.351, 7.203], [2.119, 2.193, 7.154], [5.834, 2.175, 8.272], [3.034, 2.966, 9.544], [3.899, 4.96, 6.126], [4.238, 8.268, 12.686], [10.445, 3.09, 5.895], [4.702, 3.563, 6.454], [4.318, 9.048, 15.245], [3.003, 0.753, 12.418], [0.356, 5.381, 10.995], [9.875, 3.508, 12.658], [3.021, 5.238, 11.077], [4.438, 1.41, 12.061], [4.203, 3.029, 11.931], [9.037, 0.661, 10.261], [7.493, 2.953, 6.32], [1.248, 5.699, 16.879], [6.16, 6.651, 12.263], [10.017, 8.773, 10.342], [1.089, 7.972, 18.368], [9.209, 6.753, 8.686], [0.376, 6.528, 6.868], [5.028, 0.92, 8.937], [6.612, 9.328, 12.409], [9.854, 1.72, 9.351], [5.696, 10.062, 8.437], [9.309, 6.097, 7.238], [1.32, 4.409, 7.849], [1.778, 4.485, 15.914], [7.604, 10.178, 22.547], [6.867, 7.314, 18.359], [2.351, 2.443, 24.312], [5.855, 3.814, 22.837], [0.204, 3.982, 18.787], [3.47, 7.102, 17.002], [4.106, 6.398, 23.94], [3.751, 1.031, 18.97], [2.354, 3.813, 22.84], [7.934, 0.334, 16.989], [9.354, 9.064, 22.84], [8.989, 9.308, 17.678], [5.857, 5.253, 24.363], [7.448, 2.324, 20.186], [3.697, 7.449, 20.262], [7.603, 7.652, 22.356], [0.606, 6.4, 23.94], [0.601, 7.652, 22.355], [9.354, 7.694, 24.313], [6.055, 8.872, 20.638], [0.622, 9.4, 19.654], [5.856, 10.503, 24.363], [5.105, 3.435, 16.355], [2.421, 7.36, 14.475], [2.115, 6.256, 20.2], [7.366, 0.702, 18.919], [2.351, 7.693, 24.315], [9.451, 6.742, 18.87], [2.353, 9.064, 22.841], [7.606, 6.399, 23.939], [4.099, 7.652, 22.356], [7.867, 1.322, 12.734], [0.604, 1.15, 23.938], [0.604, 10.177, 22.549], [0.584, 2.612, 20.248], [4.875, 3.42, 18.341], [0.795, 0.902, 19.315], [4.313, 8.657, 18.758], [0.6, 2.401, 22.353], [5.688, 1.233, 20.635], [0.995, 3.145, 16.462], [0.788, 5.964, 18.857], [7.806, 7.681, 20.162], [9.354, 10.502, 24.363], [4.098, 2.401, 22.354], [6.352, 5.154, 18.93], [0.606, 4.928, 22.55], [2.355, 10.502, 24.364], [2.399, 3.347, 20.613], [5.852, 2.444, 24.309], [2.259, 9.064, 20.692], [5.44, 10.29, 19.214], [2.357, 5.251, 24.365], [4.105, 1.15, 23.938], [9.352, 2.444, 24.309], [4.105, 4.928, 22.55], [5.852, 7.694, 24.311], [9.355, 3.815, 22.837], [8.557, 5.395, 16.408], [7.605, 1.151, 23.936], [4.104, 10.177, 22.55], [7.755, 3.535, 18.512], [9.238, 3.146, 14.912], [5.854, 9.065, 22.839], [4.258, 2.604, 20.13], [7.6, 2.404, 22.353], [5.985, 3.716, 20.634], [8.897, 7.436, 16.984], [9.356, 5.253, 24.363], [9.435, 8.979, 20.641], [7.605, 4.93, 22.547], [4.764, 5.979, 19.677], [3.919, 1.661, 15.988], [9.102, 9.579, 12.638], [9.342, 1.652, 17.164], [6.475, 1.812, 16.242], [5.894, 5.342, 16.851], [7.238, 7.713, 15.855], [7.57, 5.821, 20.323], [7.764, 3.205, 13.294], [9.35, 3.599, 17.149], [6.377, 3.914, 14.578], [1.01, 1.841, 13.937], [1.856, 9.964, 16.878], [5.052, 6.721, 14.754], [2.194, 1.385, 17.331], [9.254, 3.079, 20.764], [5.28, 0.416, 15.287], [0.435, 7.908, 13.489], [5.273, 7.805, 17.008], [5.338, 1.118, 13.369], [1.854, 8.087, 16.426], [10.385, 7.733, 15.658], [5.92, 9.893, 17.172], [6.908, 5.893, 15.062]]}, "notes_on_the_results": {"known_limit": "Where our DFT code holds a lanthanide's 4f shell in the core, it uses pslibrary's PAW files with an added f projector. That projector was set by agreement with VASP, so a repeat in VASP isn't wholly independent. "}, "run_times": ["melt and quench of 2 cells with the learned potential PET-MAD, 64 runs (167 atoms): 2,020 to 5,222 s each on 4 vCPUs (AMD EPYC, Intel Xeon).", "r²SCAN relaxation in our DFT code, 128 runs (167 atoms): 122 to 805 s each on 16 vCPUs (AMD EPYC, Intel Xeon).", "HSE06 single point in our DFT code, 4 runs (167 atoms): 458 to 646 s each on 16 vCPUs (AMD EPYC)."]}